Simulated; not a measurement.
{"formula": "BaMg2Ga", "space_group": "P4/nmm", "property": "optical response and colour of a metal", "method": {"name": "r²SCAN", "program": "dft", "known_error": "In our tests on 21 metals, its reflectance near 633 nm missed the measured one by 4 percentage points in the median, but by 19 to 28 in copper, TiN and AuAl₂, and in an earlier test by 38 in VN."}, "notes": ["The spectrum is that of independent particles, without local fields or spin–orbit coupling. The free electrons' damping isn't calculated, but taken as 0.1 eV. The transitions between bands are smeared by 0.1 eV, and their lifetimes, which would smooth peaks and dips, are left out.", "A reflectance is a flat surface's at normal incidence, and the colour is that of its mirror reflection in daylight. They and ε are means over polarisations. The film is free-standing and has that mean ε, and the sunlight is AM1.5G. The sphere is far smaller than the wavelength, and a value for a range is a mean over photon energy.", "The lowest plasmon is taken as the first energy at which ε₁ rises through zero with an ε₂ under 2, or under 5 if that zero is sharp. The strongest peak of energy loss can lie far higher. Over 8 eV ε₁ often grazes zero, so the plasmon can be many eV wide, and another zero could have counted. Its energy hasn't been tested against measurement."], "structure": {"origin_choice": 2, "cell": {"a": 4.658, "c": 10.989}, "sites": [["Ba", "2c", 0.25, 0.25, 0.2552], ["Mg", "2a", 0.75, 0.25, 0], ["Mg", "2c", 0.25, 0.25, 0.5825], ["Ga", "2c", 0.25, 0.25, 0.8512]], "relaxed_in": "r²SCAN", "starting_structure": "a calculated one from the Alexandria database"}, "values": {"unscreened_plasma_energy_of_free_electrons_eV": 3.26, "least_unscreened_plasma_energy_over_polarisations_eV": 2.36, "polarisation_of_plasmon_and_onset": "across c", "lowest_plasmon_eV": 10.18, "interband_onset_eV": null, "reflectance_percent": {"450 nm": 58, "550 nm": 63, "633 nm": 61, "650 nm": 61}, "permittivity_at_633_nm": {"ε1": -7.6, "ε2": 21}, "interband_ε2": {"0.5 eV": 21, "0.75 eV": 29, "1 eV": 48, "1.25 eV": 29, "1.5 eV": 31, "2 eV": 20, "3 eV": 8.7, "5 eV": 2.9}, "plasmonic_quality_−ε1/ε2_at_633_nm": 0.37, "colour_CIELAB": {"L*": 83, "a*": -1, "b*": 4, "C*": 4}, "sunlight_absorbed_by_an_opaque_piece_percent": 38, "daylight_through_a_10_nm_film_percent": 27, "width_of_hyperbolic_range_eV": 0.0, "absorption_of_a_small_sphere_in_water_um2_per_um3": {"400 to 700 nm": 21, "700 to 1350 nm": 4.8}, "mean_interband_ε2_from_800_to_2500_nm": 32}, "ground_state": {"method": "r²SCAN", "program": "dft", "energy_above_hull_meV_per_atom": 73, "magnetic_order": "none"}, "notes_on_the_results": {"notes": ["The free electrons' plasma energy is 3.26 eV (3.6 across c and 2.4 along c). The plasmon is given for light polarised across c, where the crystal conducts best. That polarisation's ε₁ first rises through zero at 0.61 eV, but with an ε₂ of 24 that is too damped to count as a plasmon. The lowest zero that is sharp, or has little loss, is the plasmon at 10.18 eV.", "Up to 8 eV, the mean ε₂ of the transitions between bands has a local peak of 48 at 1.0 eV. For light polarised across c, the ε₂ of the transitions between bands is already over 1 at 0.3 eV, the lowest energy that is looked at, so no onset is given. A clear window, in which it stays under 1 just above the plasmon, is looked for only where the plasmon lies under 5 eV.", "At 633 nm, depending on the polarisation, it reflects 58% across c and 68% along c, a contrast of 9 points by the unrounded values.", "The absorption of a small sphere of it in water has no strong, clear peak between 0.5 and 5 eV, but rises to 174 μm² per μm³ by 5 eV. The sphere's plasmon needs ε₁ near −3.5 and a small ε₂.", "From 1.01 eV to 1.53 eV, ε₁ is negative for one polarisation and positive for another, and that is the widest of several such stretches. But to count as hyperbolic it has to be larger in size than ε₂ in both, and no such range is 0.05 eV wide. Within that stretch it comes nearest at 1.11 eV, where ε is −17 + 39i across c and 16 + 39i along c.", "The remaining notes are on the crystal's structure and ground state.", "Another structure of this formula, one from Alexandria in space group Cmcm, lies 52 meV per atom below the crystal."]}, "run_times": {"this_property": ["r²SCAN single point with independent-particle optics (8 atoms, 256 k-points, 128-point k-mesh for the optics, 121 bands, k·p interpolation between the k-points): 95 s on 4 vCPUs (Intel Xeon)."]}}